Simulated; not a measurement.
{"formula": "CsNaCuAs", "space_group": "P2_1/m", "property": "band gap", "method": {"name": "HSE06, without phonons or spin–orbit coupling, but for the values that name the coupling", "program": "dft", "known_error": "In our tests on 80 compounds of Cu or Ag, HSE06 missed the measured gap by 0.35 eV on average, and was usually too narrow."}, "notes": ["Coordinates of k are in the reciprocal axes of the conventional cell."], "structure": {"cell": {"a": 6.668, "b": 5.323, "c": 6.677, "beta": 100.07}, "sites": [["Cs", "2e", 0.4446, 0.25, 0.7891], ["Na", "2e", 0.908, 0.25, 0.5831], ["Cu", "2a", 0, 0, 0], ["As", "2e", 0.17, 0.25, 0.2609]], "relaxed_in": "r²SCAN+rVV10", "starting_structure": "a calculated one from the Open Quantum Materials Database"}, "values": {"band_gap_eV": 1.26, "gap_type": "indirect", "valence_top_at": "zone-boundary point k = (0, 0, 0.5)", "conduction_bottom_at": "Γ", "least_direct_gap_eV": 1.69, "least_direct_gap_at": "zone-boundary point k = (0, 0, 0.5)", "band_gap_with_spin_orbit_eV": 1.24}, "ground_state": {"method": "r²SCAN+rVV10", "program": "dft", "energy_above_hull_meV_per_atom": 24, "band_gap_eV": 0.79, "magnetic_order": "none"}, "notes_on_the_results": {"notes": ["The gap with spin–orbit coupling is HSE06's, less the 0.02 eV that the coupling takes from the gap in r²SCAN on this structure."]}, "run_times": {"this_property": ["HSE06 single point with band energies (8 atoms, 75 k-points, bands at 3 k-points): 23 s on 16 vCPUs (Intel Xeon).", "r²SCAN single point, 2 runs (8 atoms): 6 s (48 k-points) and 22 s (168 k-points) on 4 vCPUs (Intel Xeon).", "r²SCAN single point with band energies (8 atoms, 90 k-points, bands at 172 k-points): 20 s on 16 vCPUs (Intel Xeon).", "r²SCAN single point with band energies (8 atoms, 90 k-points, bands at 18 k-points): 20 s on 4 vCPUs (Intel Xeon).", "r²SCAN+SOC single point with band energies (8 atoms, 75 k-points, with a search for the band edges over many further k-points): 9 s on 16 vCPUs (AMD EPYC).", "Together these used 17 vCPU-minutes.", "Of these, the runs added for a study of the band edges with spin–orbit coupling (methods run: r²SCAN, r²SCAN+SOC) used 11 vCPU-minutes.", "A calculation may also rest on runs that weren't added for it."]}}